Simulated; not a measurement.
{"formula": "Ti3Ga2Al", "space_group": "Cmmm", "property": "relaxed structure and formation energy", "method": {"name": "r²SCAN", "program": "dft", "known_error": "On alloys and other crystals with few anions or none in our tests, it missed measured formation enthalpies by 0.05 eV per atom and volumes by 1.5% on average. Its competing phases and elements may have used any of our builds. Put on one zero, their energies agreed within 0.13 meV per atom in nine of ten, but about one magnetic run in fifty ended in another state."}, "notes": ["A learned potential took the relaxation's first steps, and DFT finished it. No distortion of lower symmetry was looked for, except any that an order of spins or orbitals brings, so the crystal may be unstable against one.", "The hull is built from a list of measured and predicted phases of these elements, in the same method. Most of those were relaxed by a learned potential and then loosely by DFT, which in a few left the potential's cell as it was.", "In our tests the cohesive energies of 22 transition metals missed by 0.4 eV per atom on average, and a compound carries its elements' errors in proportion.", "The states at the Fermi level are averaged over about 0.1 eV.", "A label such as Ti1 counts that element's sites, in the structure's order.", "The formation energy is relative to ω-Ti (lower in r²SCAN than its usual form), α-Ga and fcc Al.", "Our list of phases has no other structure of this formula, so none was compared."], "values": {"formation_energy_eV_per_atom": -0.501, "energy_above_hull_meV_per_atom": 6, "cohesive_energy_eV_per_atom": 4.39, "band_gap_eV": 0.0, "states_at_fermi_level_per_eV_per_atom": 0.65, "unenhanced_sommerfeld_coefficient_mJ_per_K2_per_mol_of_atoms": 1.52, "density_g_per_cm3": 5.49, "volume_Å3_per_atom": 15.62, "magnetic_order": "none", "dimensions_of_bonding": 3, "is_polar": false, "nearest_neighbours_Å": {"Ga–Al": 2.78, "Ti–Ti": 2.78, "Ti–Ga": 2.79}, "neighbours": {"Ti1": "4 Ga at 2.79 Å, 4 Ti at 2.80 Å and 4 Al at 2.81 Å [cuboctahedron]", "Ti2": "4 Ti (2 at 2.78 and 2 at 2.80 Å), 6 Ga (4 at 2.81 and 2 at 2.82 Å) and 2 Al at 2.82 Å [cuboctahedron]", "Ga": "2 Al at 2.78 Å, 8 Ti (2 at 2.79, 4 at 2.81 and 2 at 2.82 Å) and 2 Ga at 2.84 Å [cuboctahedron]", "Al": "4 Ga at 2.78 Å and 8 Ti (4 at 2.81 and 4 at 2.82 Å) [cuboctahedron]"}, "shortest_distances_of_other_pairs_Å": {"Al–Al": 3.95}, "lowest_mixture_of_other_formulas": [{"formula": "TiGa", "space_group": "P4/mmm", "share_of_atoms": 0.417, "formation_energy_eV_per_atom": -0.527, "structure_is_from": "the Materials Project"}, {"formula": "Ti5Ga3", "space_group": "I4/mcm", "share_of_atoms": 0.333, "formation_energy_eV_per_atom": -0.507, "structure_is_from": "the Materials Project"}, {"formula": "TiAl2", "space_group": "I4_1/amd", "share_of_atoms": 0.25, "formation_energy_eV_per_atom": -0.471, "structure_is_from": "the Materials Project"}], "energy_above_that_mixture_meV_per_atom": 6}, "structure": {"cell": {"a": 3.952, "b": 11.873, "c": 3.996}, "sites": [["Ti", "2a", 0, 0, 0], ["Ti", "4i", 0, 0.3324, 0], ["Ga", "4j", 0, 0.1644, 0.5], ["Al", "2c", 0.5, 0, 0.5]], "relaxed_in": "r²SCAN", "before_relaxation": {"source": "a guess, made by putting other elements into another crystal's structure, and relaxing or resizing it with learned potentials", "space_group": "Cmmm", "cell": {"a": 3.945, "b": 11.908, "c": 3.999}, "sites": [["Ti", "2a", 0, 0, 0], ["Ti", "4i", 0, 0.3323, 0], ["Ga", "4j", 0, 0.1647, 0.5], ["Al", "2c", 0.5, 0, 0.5]]}}, "notes_on_the_results": {"notes": ["The relaxed crystal is itself among the listed phases, one built by analogy with a form of Ti₃VGa₂.", "No lower state came from starting with parallel or opposed spins."]}, "run_times": {"relaxation_and_ground_state": ["The learned potential PET-MAD, first guess at the structure, which DFT may not use (6 atoms): 18 s on 4 vCPUs (AMD EPYC).", "r²SCAN single point, 13 runs: from 6 s (6 atoms, 324 k-points, light settings) to 33 s (12 atoms, 162 k-points, spin-polarised, light settings) on 4 vCPUs (AMD EPYC), summing to 3.3 min.", "r²SCAN relaxation (6 atoms, 400 k-points, 5 steps): 10 s on 4 vCPUs (AMD EPYC).", "r²SCAN relaxation (6 atoms, 972 k-points, 4 steps): 13 s on 16 vCPUs (AMD EPYC).", "r²SCAN single point with band energies (6 atoms, 480 k-points, bands at 358 k-points): 7 s on 16 vCPUs (AMD EPYC).", "Together these used 20 vCPU-minutes."]}}